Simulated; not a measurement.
{"reaction": "GeMe(OH)3 → Ge(OH)3 + Me", "what": "Loss of Me from trihydroxy(methyl)germane as a radical, in the gas", "ligands": {"Me": "methyl", "OH": "hydroxo"}, "about": "Each species is calculated as one uncharged molecule in vacuum, in its lowest form found, whatever its form in a real solid, liquid or vapour. Molecules are chosen to fill series, and some have never been made.", "series": ["Loss of Me from MMe(OH)3 as a radical, in the gas", "Loss of X from Ge(OH)3X as a radical, in the gas", "Loss of Me from GeMeZ3 as a radical, in the gas", "Loss of Me from GeMeₙ(OH)₄₋ₙ as a radical, in the gas"], "method": {"program": "The DFT code, in Gaussian basis sets, with all electrons and scalar relativity (X2C).", "structures": "Shapes, conformers and spins were searched with the learned potential OrbMol-v2. The lowest few of each spin were then relaxed in PBE0-D3(BJ), which also gave the harmonic vibrations. That used x2c-TZVPPall on C and H, and the energies' basis on other atoms.", "energies": "Single points on those structures, each with a search for lower electronic states, in x2c-TZVPPall (quadruple zeta from K on) with added diffuse functions, and with no counterpoise correction. Open shells are unrestricted, and so is a singlet where that lowers it. Each species has the spin that is lowest in ωB97M-V, which is the main method. ωB97M(2) is a double hybrid.", "CCSD(T)": "On restricted Hartree–Fock orbitals, in x2c-TZVPPall, plus MP2's change on going to x2c-QZVPPall with added diffuse functions. Hf to Hg instead have cc-pwCVTZ-PP and cc-pwCVQZ-PP, with core potentials. The valence is correlated, with any shells just under it, and the rest is frozen. It isn't extrapolated to a complete basis.", "thermal_terms": "An ideal gas at 1 bar, of rigid rotors with PBE0-D3(BJ)'s unscaled harmonic vibrations. The entropy of modes under about 100 cm⁻¹ is damped by Grimme's formula. Only one conformer counts, so entropies and free energies of floppy molecules are rough. All the methods share these terms, and the spin–orbit shift.", "charges_and_bond_orders": "Intrinsic charges and spin populations come from the DFT code's own form of intrinsic atomic orbitals, and bond orders are Wiberg–Mayer indices in similar orbitals.", "spin_orbit_coupling": "Only degenerate radicals' first-order lowering is counted, from their PBE0 orbitals, or for a free atom from the DFT code's built-in PBE atom."}, "check_against_measurements": "On 36 measured main-group bond enthalpies (nearly all to H, halogens or alkyls, and none of them to Ga or In), ωB97M-V is off by a mean of 10 kJ/mol (3.1%), and passes the marks that were set beforehand. Its changes between like molecules are 18% off, and 40 of the 40 clear ones have the right sign. The other methods' mean errors are PBE0-D3(BJ) 4.7% on 39, r²SCAN-D4 5.4% on 39, ωB97M(2) 3.3%, CCSD(T) 3.3% on 38. Cases that the two ωB97M functionals were probably fitted to don't count for those.", "check_of_the_search": "Of 139 random reactions that were searched again, with 2.5 times the effort and other random starts, 0 of 263 species and 2 of 32 saddles came out over 4 kJ/mol lower. The largest fall in a barrier was 41 kJ/mol (13%). The reaction enthalpies moved by a mean of 0.1 kJ/mol (0.04%). That leaves out 1 whose repeat hadn't ended.", "products_less_reactants": {"enthalpy_at_298_K_kJ_per_mol": {"ωB97M-V": 341.4, "PBE0-D3(BJ)": 332.6, "r²SCAN-D4": 312.0, "ωB97M(2)": 349.3, "CCSD(T)": 350.5}, "agreement": "The 5 values agree on its sign. They span 39 kJ/mol, or 11% of ωB97M-V's.", "its_parts_kJ_per_mol": {"ωB97M-V electronic energy": 357.8, "spin–orbit shift": 0.0, "PBE0-D3(BJ) zero-point energy": -21.9, "heating to 298 K": 5.6}, "PBE0-D3(BJ)_entropy_at_298_K_J_per_mol_K": 165, "ωB97M-V_Gibbs_energy_at_1_bar_kJ_per_mol": {"298 K": 292, "500 K": 258, "700 K": 224}, "D3(BJ)_dispersion's_part_of_PBE0's_value_kJ_per_mol": 6.2}, "the_broken_bond_in_PBE0-D3(BJ)": {"ligand": "Me", "distances_Å": {"Ge–C": 1.913}, "bond_order": 0.88, "relaxed_force_constant_N_per_m": 288, "ligand's_intrinsic_charge_e": -0.22, "ligand's_Bader_charge_e": -0.31, "electronic_energy_to_part_the_unrelaxed_fragments_kJ_per_mol": 387, "their_relaxation_afterwards_kJ_per_mol": {"the rest": -9, "the ligand": -29}}, "ceilings_on_the_rate": {"method": "A rough ceiling, as no path was searched: the equilibrium constant, times the rate at which the two products would rejoin if every collision of hard spheres 5 Å across did so, and at most kT/h. A barrier to rejoining, a change of spin or the need to line up makes the real rate lower, perhaps by powers of ten. It's the forward rate alone, in the high-pressure limit, so a small molecule at a reactor's pressure can be far slower, and a surface far faster. The rates aren't checked against measurements, and an error of 10 kJ/mol changes one 8-fold at 300 °C. The methods share their entropies, whose error can be tenfold too, and isn't in the spread.", "200 °C": {"log10_of_the_rate_per_s": {"ωB97M-V": -19.0, "PBE0-D3(BJ)": -18.0, "r²SCAN-D4": -15.7, "ωB97M(2)": -19.8, "CCSD(T)": -20.0}, "spread_across_methods_in_powers_of_ten": 4.3, "in_ωB97M-V": {"set_by": "the products' parting", "ΔH_kJ_per_mol": 342, "log10_of_the_prefactor_of_exp(−ΔH/RT)_per_s": 18.8}}, "300 °C": {"log10_of_the_rate_per_s": {"ωB97M-V": -12.4, "PBE0-D3(BJ)": -11.6, "r²SCAN-D4": -9.7, "ωB97M(2)": -13.1, "CCSD(T)": -13.2}, "spread_across_methods_in_powers_of_ten": 3.5, "in_ωB97M-V": {"set_by": "the products' parting", "ΔH_kJ_per_mol": 341, "log10_of_the_prefactor_of_exp(−ΔH/RT)_per_s": 18.7}}, "400 °C": {"log10_of_the_rate_per_s": {"ωB97M-V": -7.8, "PBE0-D3(BJ)": -7.1, "r²SCAN-D4": -5.5, "ωB97M(2)": -8.4, "CCSD(T)": -8.5}, "spread_across_methods_in_powers_of_ten": 3.0, "in_ωB97M-V": {"set_by": "the products' parting", "ΔH_kJ_per_mol": 341, "log10_of_the_prefactor_of_exp(−ΔH/RT)_per_s": 18.6}}}, "species": [{"species": "GeMe(OH)3", "name": "trihydroxy(methyl)germane", "formula": "CH6GeO3", "spin": "singlet", "starts_relaxed": {"by the learned potential": 32, "by DFT, until clearly higher": 1}, "in_PBE0-D3(BJ)": {"bonds_to_the_centre": [{"ligand": "Me", "count": 1, "distances_Å": {"Ge–C": 1.913}, "bond_order": 0.88, "relaxed_force_constant_N_per_m": 288, "ligand's_intrinsic_charge_e": -0.22}, {"ligand": "OH", "count": 3, "distances_Å": {"Ge–O": 1.769}, "bond_order": 0.78, "relaxed_force_constant_N_per_m": 374, "ligand's_intrinsic_charge_e": -0.45}], "angles_degrees": {"C–Ge–O": [111, 112], "O–Ge–O": [107]}, "centre's_charge_e": {"intrinsic": 1.55, "Bader": 2.26}, "dipole_moment_D": 0.28, "highest_filled_level_eV": -8.58, "orbital_gap_eV": 7.98, "zero_point_energy_kJ_per_mol": 204.9, "entropy_at_298_K_J_per_mol_K": 371, "strongest_harmonic_infrared_bands_[cm⁻¹,km/mol]": [[256, 108], [317, 96], [710, 333], [920, 329], [3904, 218]], "atoms_Å": "Ge 0.000 0.000 0.000; C 0.135 -0.727 -1.764; H -0.783 -1.259 -2.009; H 0.287 0.081 -2.478; H 0.978 -1.415 -1.810; O 1.562 0.602 0.573; H 1.487 1.500 0.902; O -1.143 1.349 0.059; H -1.778 1.233 0.768; O -0.555 -1.215 1.161; H 0.026 -1.256 1.923"}}, {"species": "Ge(OH)3", "name": "trihydroxogermanium", "formula": "H3GeO3", "spin": "doublet", "⟨S²⟩_in_ωB97M-V": 0.754, "starts_relaxed": {"by the learned potential": 32, "by DFT, until clearly higher": 5}, "in_PBE0-D3(BJ)": {"bonds_to_the_centre": [{"ligand": "OH", "count": 3, "distances_Å": {"Ge–O": 1.774}, "bond_order": 0.86, "relaxed_force_constant_N_per_m": 356, "ligand's_intrinsic_charge_e": -0.41}], "angles_degrees": {"O–Ge–O": [106, 107]}, "centre's_charge_e": {"intrinsic": 1.23, "Bader": 1.81}, "centre's_intrinsic_spin_population": 0.6, "dipole_moment_D": 1.75, "highest_filled_level_eV": -6.62, "orbital_gap_eV": 3.34, "zero_point_energy_kJ_per_mol": 104.8, "entropy_at_298_K_J_per_mol_K": 341, "strongest_harmonic_infrared_bands_[cm⁻¹,km/mol]": [[103, 74], [165, 206], [689, 267], [896, 196], [3886, 263]], "atoms_Å": "Ge 0.000 0.000 0.000; O 0.517 -0.869 1.458; H -0.095 -0.758 2.190; O 1.393 0.018 -1.099; H 1.736 -0.862 -1.277; O -0.280 1.682 0.490; H -0.374 2.276 -0.258"}}, {"species": "Me", "name": "methyl radical", "formula": "CH3", "smiles": "[CH3]", "spin": "doublet", "⟨S²⟩_in_ωB97M-V": 0.753}], "run_times": ["search over shapes, conformers and spins, with the learned potential OrbMol-v2, 3 runs (4 to 11 atoms): 14 to 86 s each on 4 vCPUs (AMD EPYC).", "PBE0-D3(BJ) relaxations and vibrations, in the DFT code, 3 runs (4 to 11 atoms): 14 to 316 s each on 4 vCPUs (AMD EPYC, Intel Xeon).", "single points in four functionals, with PBE0's charges and bond orders, in the DFT code, 3 runs (4 to 11 atoms): 15 to 152 s each on 4 vCPUs (AMD EPYC).", "CCSD(T) in a triple-zeta basis, and MP2 in a quadruple-zeta one, in the DFT code (11 atoms): 46 s on 16 vCPUs (AMD EPYC).", "CCSD(T) in a triple-zeta basis, and MP2 in a quadruple-zeta one, in the DFT code (7 atoms): 78 s on 8 vCPUs (AMD EPYC).", "CCSD(T) in a triple-zeta basis, and MP2 in a quadruple-zeta one, in the DFT code (4 atoms): 4 s on 4 vCPUs (AMD EPYC).", "PBE0-D3(BJ) single points of the two unrelaxed fragments, in the DFT code (7 atoms): 6 s on 4 vCPUs (AMD EPYC)."]}